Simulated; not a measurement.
{"material": "amorphous Sc₀.₇Sr₀.₃O₁.₃₅ on GaN", "family": "amorphous insulators on GaN and silicon carbide", "design": {"channel": "GaN", "host": "Sc", "guest": "Sr", "share": 0.3, "nitrogen": 0}, "what": "band alignment of amorphous Sc₀.₇Sr₀.₃O₁.₃₅ on GaN(0001)", "method": "The line-up is the mean of 10 stacks in r²SCAN, and the insulator's edges are the median of 6 vibrating cells in dielectric-dependent PBE0. All were quenched with the learned potential PET-MAD. The channel's edges are HSE06's, with spin–orbit coupling. The code is our DFT code, but for the channel's lattice and spin–orbit shift and the permittivity, which are VASP's. The interfaces are abrupt, with no interlayer. A stack has a gap if r²SCAN gives it over 0.3 eV at its one k-point. The others are averaged in, and the barriers are unsound if they are the majority. VASP is version 6.6.1, in our patched build r9 for the channel, and our patched build r10 for the permittivity. Stacks and cells of the glass are tested by their structures, with limits of our own, and those that fail are left out of the means. A stack fails if no chain of bonds leads through its insulator, if it holds a molecule of N₂, or if it partly crystallised. A cell of the glass fails for either of the last two reasons, and also counts as partly crystallised if neighbouring cations' bond-order vectors q₆ overlap by over 0.5 on average. One with a bond between two anions is also run in r²SCAN on 2×2×2 k-points, and fails unless it has a gap of at least 0.5 eV there. Any that fail several tests are counted under only one. The method's own check against measurements was made without these tests. PET-MAD gives forces in two ways, as the gradient of its energy and by a quicker direct prediction, which needn't agree with it. The glass alone was quenched with the gradient. The stacks, and the glasses in the method's own check against measurements, were quenched with the direct forces. On average, the middles of the stacks' films are 83% as dense as the glass. The optical permittivity is from r²SCAN in VASP.", "check_against_measurements": {"summary": "Barriers for holes were compared with 18 photoemission values from three groups, mostly of simple oxides on GaN. A change of insulator within one group's values was 0.63 eV off, against 1.03 eV for predicting no change, but among the metal oxides alone it was hardly better than predicting no change. Barriers for electrons failed the same check (1.6 eV off, no better than no change), and oxynitrides, the interface's own dipole and the other properties are unchecked.", "properties": {"barrier for holes": {"bar": "missed, with an error in a change of 0.63 eV, where 0.5 was allowed and predicting no change gives 1.03", "least_change_taken_as_resolved": "0.65 eV"}}, "failed": {"barrier for electrons": "an error in a change of 1.63 eV, against a bar of 0.50 and 1.60 for predicting no change"}}, "known_limit": "Against 12 measured cases on GaN and SiC, ten of this method's conduction edges were within about 0.8 eV, as often high as low. MgO's was about 3 eV too low, and that of an oxide of Al and Ti 1.5 eV too high. So a change in the barrier for electrons between insulators was no better than predicting none.", "caveats": ["By our own rule, a cell is partly crystallised if its cations' strongest Bragg peak is over half a perfect crystal's. Glassy ones have 0.15 to 0.4 of it, and some lie between.", "The hybrid's gaps of these glasses can miss those of real films by about 2 eV either way. Silica's is 9.9 eV against a measured 8.9 (Afanas'ev and Stesmans, 2000), and MgO's barriers on GaN are 2.3 eV for holes and 0.1 for electrons, against a measured 1.2 and 2.8 (Supardan and colleagues, 2019)."], "percent_of_stacks_with_a_gap": 100.0, "channel_gap_ev": 3.154, "values": {"electron_barrier_ev": 1.862, "hole_barrier_ev": 0.946, "insulator_gap_ev": 5.962, "density_g_cm3": 3.849, "optical_permittivity": 3.696}, "standard_errors_of_sampling": {"electron_barrier_ev": 0.183, "hole_barrier_ev": 0.157, "insulator_gap_ev": 0.104, "density_g_cm3": 0.04, "optical_permittivity": 0.036}, "tests_of_the_structures": {"stacks": {"calculated": 10, "passed": 10}, "cells_of_the_glass": {"calculated": 6, "passed": 6}}, "definitions": "The barrier for holes is the channel's valence edge less the insulator's, and that for electrons is the insulator's conduction edge less the channel's. By our own rule, the glass's valence edge passes over one filled level for every 20 anions, which in oxides usually puts it 0.2 to 0.7 eV under the highest, and with nitrogen can put it further. Its conduction edge passes over up to as many empty levels that are spread over fewer than ten atoms.", "run_times": ["r²SCAN and HSE06 on the channel's crystal in our DFT code (4 atoms): 11 s on 16 vCPUs (Intel Xeon).", "melt and quench of the insulator on the channel with PET-MAD, 10 runs (285 atoms): 1,134 to 2,320 s each on 16 vCPUs (AMD EPYC).", "r²SCAN relaxation of the stack in our DFT code, 10 runs (375 atoms): 450 to 1,058 s each on 16 vCPUs (Intel Xeon).", "melt, quench and vibrations of the glass with PET-MAD, on its energy's gradient, 6 runs (101 atoms): 3,189 to 3,337 s each on 4 vCPUs (AMD EPYC).", "r²SCAN relaxation of the glass in our DFT code, 6 runs (101 atoms): 95 to 565 s each on 16 vCPUs (AMD EPYC, Intel Xeon).", "levels of the glass in our DFT code, once with HSE06 and twice with dielectric-dependent PBE0, 6 runs (101 atoms): 229 to 600 s each on 16 vCPUs (AMD EPYC, Intel Xeon)."]}